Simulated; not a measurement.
{"material": "amorphous Ni₅₅Mo₄₅", "nominal_atomic_percent": {"Mo": 45.0, "Ni": 55.0}, "how_its_cells_were_made": "The learned potential PET-MAD-S 1.6 cooled 6 melts of about 100 atoms (starting temperature 1800 to 2000 K) at 14 to 140 K/ps, with its pressure corrected to DFT's, to 45% of their starting temperature, and then to 300 K in a few ps. VASP, in r²SCAN at one k-point, without spin, then relaxed each glass's atoms and volume at 0 K. So fast a quench leaves more disorder than a real glass has, and the composition may really crystallise or unmix.", "cell": "Number 4 of 6. One cell's values scatter about the glass's.", "atoms_in_the_cell": {"Mo": 45, "Ni": 55}, "structure": {"method": "A learned potential's quench, relaxed in r²SCAN by VASP.", "cubic_cell_side_angstrom": 10.893, "positions_angstrom": {"Mo": [[7.9, 1.14, 2.32], [5.59, 6.1, 5.48], [1.55, 8.05, 0.34], [8.72, 8.24, 4.33], [2.54, 0.9, 2.0], [0.21, 8.55, 3.01], [8.69, 5.35, 10.86], [5.41, 9.98, 7.29], [6.86, 5.7, 8.81], [4.08, 4.54, 0.76], [7.12, 0.6, 8.34], [9.89, 8.36, 0.23], [4.09, 8.07, 6.19], [2.74, 6.54, 9.48], [6.53, 8.72, 9.26], [8.56, 2.64, 0.23], [9.9, 4.19, 6.06], [2.85, 9.06, 8.48], [9.57, 1.27, 8.99], [9.59, 10.77, 4.53], [8.62, 9.46, 6.89], [0.75, 2.33, 7.82], [10.74, 4.23, 3.39], [1.6, 7.12, 6.54], [0.25, 8.14, 8.45], [10.53, 1.6, 2.33], [1.35, 10.82, 4.18], [1.56, 4.31, 5.67], [9.52, 6.92, 6.48], [7.18, 0.27, 5.34], [4.62, 10.0, 4.18], [0.99, 5.19, 8.04], [8.0, 3.36, 8.52], [2.86, 0.77, 8.43], [5.73, 8.5, 1.55], [0.61, 10.37, 9.61], [0.0, 2.04, 5.13], [0.51, 10.78, 6.99], [5.28, 2.28, 8.81], [5.1, 0.48, 1.91], [3.73, 2.02, 10.8], [4.89, 1.43, 6.39], [4.02, 3.68, 5.02], [7.28, 10.25, 0.33], [0.79, 1.8, 10.64]], "Ni": [[5.98, 1.96, 3.98], [6.34, 3.19, 1.92], [8.74, 5.69, 4.26], [3.09, 6.16, 4.76], [3.0, 10.38, 6.14], [7.02, 7.48, 7.07], [9.39, 5.37, 8.33], [4.1, 2.9, 2.57], [3.58, 5.56, 7.03], [8.7, 7.5, 8.92], [8.55, 4.21, 2.27], [0.08, 8.78, 5.55], [2.36, 8.58, 4.5], [5.34, 6.44, 10.57], [2.36, 1.8, 5.98], [3.18, 3.29, 7.63], [3.78, 6.87, 1.39], [0.01, 6.14, 10.16], [2.0, 7.03, 2.77], [1.86, 2.6, 3.68], [6.66, 5.62, 1.52], [6.35, 4.01, 10.54], [4.47, 7.66, 3.59], [2.78, 10.46, 10.84], [9.14, 9.72, 2.19], [7.46, 7.44, 0.12], [9.09, 1.42, 6.62], [10.63, 3.94, 0.97], [4.45, 4.7, 9.14], [9.64, 0.24, 0.38], [5.0, 10.71, 9.91], [8.98, 9.8, 9.32], [7.01, 9.82, 3.14], [0.72, 10.29, 1.41], [2.41, 4.79, 3.06], [5.52, 4.09, 7.05], [2.1, 3.88, 9.89], [7.15, 2.69, 6.18], [6.7, 6.89, 3.44], [1.8, 5.54, 0.77], [4.84, 5.22, 3.1], [8.64, 7.18, 2.13], [1.95, 3.23, 1.4], [4.83, 7.21, 8.32], [3.7, 1.2, 4.17], [6.36, 1.6, 0.03], [6.78, 4.28, 4.16], [7.64, 5.12, 6.48], [4.14, 8.51, 10.56], [3.13, 9.26, 2.11], [8.55, 2.49, 4.25], [10.73, 6.26, 1.87], [10.43, 3.71, 9.53], [6.41, 8.64, 5.14], [0.22, 6.45, 4.47]]}}, "density": {"method": "The volume that VASP's r²SCAN gave after the learned potential's quench.", "known_error": "Against 31 measured amorphous metals it was 3% high on average, and its root-mean-square error in a change was 9%.", "g_per_cm3": 9.7}, "resistivity": {"method": "Calculated by the Kubo–Greenwood formula, in r²SCAN without spin, by our plane-wave PAW DFT code, at 500 eV on a shifted 3×3×3 mesh. The formula's delta function is broadened to a half-width of 0.1 eV at 1/e of its height. The conductivity is averaged over the axes. The structure is VASP's relaxed one, with no thermal motion, so the temperature enters only by the Fermi function. Spin–orbit coupling, localisation beyond the cell, and a real sample's impurities, voids and surfaces are left out.", "known_error": "It narrowly missed our bar on 93 measured amorphous metals with under 40% of Mn, Fe and Co. It was about 10% low on average, and the root-mean-square error of the logarithm was 26% (32% among films), against 53% for one constant. By a split made afterwards, the 71 that are based on transition metals give 21% against 28%, with 83% of clearly different pairs in the right order, where our bar is 85%. All ten that measure over 300 µΩ cm came out at 0.4 to 0.7 of that. Only one of the 93 held nitrogen, and none was a boride or phosphide of an early transition metal.", "at_300_k_microohm_cm": 119.0, "at_other_broadenings_microohm_cm": {"0.05 eV": 120.0, "0.2 eV": 116.0, "0.4 eV": 112.0}, "notes_on_the_results": {"cautions": ["Among the checked alloys that were calculated at 100 to 200 µΩ cm, one constant did as well as this method (22%), so a small difference from another such alloy may not be real."]}}, "density_of_states": {"method": "Our sums over the same levels, in r²SCAN without spin, by our plane-wave PAW DFT code, each broadened by exp(−x²/s²) with s = 0.15 eV, and counting both spins.", "known_error": "It wasn't checked against measurements. A measured Sommerfeld coefficient is larger than the bare one, by the electrons' coupling to vibrations and spins.", "at_the_fermi_level_per_ev_and_atom": 0.97}, "run_times": ["r²SCAN ground state and Kubo–Greenwood sums in our DFT code (100 atoms): 268 s on 16 vCPUs (AMD EPYC)."]}